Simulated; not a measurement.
{"formula": "RbHfF5", "space_group": "Cmce", "property": "electronic permittivity and Born charges", "method": {"name": "HSE06 perturbation theory, with the ions held, on the structure from r²SCAN", "program": "dft", "known_error": "In our tests of HSE06 on 19 crystals without moments, the electronic permittivity was typically 2% from the measured one, and at worst 35% too low."}, "notes": ["The indices and the reflectance, at normal incidence, hold well below the gap and above the vibrations, and the polarisability is by Clausius and Mossotti's relation. A single permittivity is a mean over directions, and the single index and the reflectance follow from the mean electronic permittivity. The principal indices are listed lowest first, and the birefringence is their spread.", "Tensors have x along a and y in the plane of a and b, and a Born tensor is that of the atom at its site's listed position, with a row for each direction of the field. An element's sites are numbered in the structure's order.", "The structure's stability wasn't tested in HSE06.", "The values leave out spin–orbit coupling.", "The remaining notes are on the crystal's structure and ground state.", "The gap of a halide in r²SCAN is typically 25 to 35% too narrow, by our tests."], "values": {"electronic_permittivity": 2.22, "refractive_index": 1.49, "principal_refractive_indices": [1.48, 1.494, 1.495], "birefringence": 0.015, "reflectance_below_the_gap": 0.039, "electronic_polarisability_Å3_per_formula_unit": 7.21, "electronic_permittivity_tensor": [[2.19, 0, 0], [0, 2.23, 0], [0, 0, 2.23]], "born_charges_e": [{"site": "Rb", "mean": 1.27, "tensor": [[1.44, 0, 0], [0, 1.19, 0], [0, 0.03, 1.19]]}, {"site": "Hf", "mean": 4.65, "tensor": [[4.09, 0, 0], [0, 4.93, -0.16], [0, -0.17, 4.94]]}, {"site": "F1", "mean": -1.14, "tensor": [[-1.03, 0, 0], [0, -1.2, -0.53], [0, -0.54, -1.2]]}, {"site": "F2", "mean": -1.26, "tensor": [[-0.61, 0, 0], [0, -2.16, -0.55], [0, -0.57, -1.0]]}, {"site": "F3", "mean": -1.26, "tensor": [[-0.61, 0, 0], [0, -1.0, 0.58], [0, 0.55, -2.17]]}, {"site": "F4", "mean": -1.13, "tensor": [[-1.64, -0.19, 0.18], [-0.15, -0.89, -0.03], [0.15, -0.03, -0.88]]}]}, "structure": {"cell": {"a": 13.326, "b": 7.921, "c": 7.917}, "sites": [["Rb", "8d", 0.2033, 0, 0], ["Hf", "8f", 0, 0.1621, 0.3385], ["F", "8d", 0.4121, 0, 0], ["F", "8f", 0, 0.063, 0.7907], ["F", "8f", 0, 0.2096, 0.0643], ["F", "16g", 0.1443, 0.2142, 0.2895]], "relaxed_in": "r²SCAN", "starting_structure": "a measured one from the Crystallography Open Database"}, "ground_state": {"method": "r²SCAN", "program": "dft", "energy_above_hull_meV_per_atom": 0, "magnetic_order": "none"}, "notes_on_the_results": {"notes": ["The remaining notes are on the crystal's structure and ground state.", "The crystal's relaxation began in space group P2_1/c with 28 atoms in the primitive cell, and ended within 0.03 Å of the higher symmetry of space group Cmce."]}, "run_times": {"this_property": ["HSE06 single point (28 atoms, 8 k-points): 18 s on 16 vCPUs (AMD EPYC).", "HSE06 DFPT permittivity and Born charges with their ground state (28 atoms, 8 k-points, further k-points of its own for the field's response): 2.0 min on 16 vCPUs (AMD EPYC).", "Together these used 37 vCPU-minutes."]}}